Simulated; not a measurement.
{"formula": "Sr2MgTeO6", "space_group": "C2/m", "property": "point defect", "of": {"defect": "Mg on Sr's site"}, "method": {"name": "HSE06 supercell at one k-point, with the atoms held where r²SCAN left them after a search in PBEsol, and corrected for its size", "program": "VASP 6.6.1, with our DFT code for the band gap and the permittivities, and pydefect 0.10.1 for the correction", "known_error": "This sort of defect wasn't checked systematically, but donors' levels deeper than 0.1 eV were 0.3 eV from measured ones on average, and anion vacancies' 0.5 eV; it binds localised holes less deeply than our study in r²SCAN, by up to 2 eV in the widest gaps."}, "notes": ["Charges from +2 to −2 were calculated, in a supercell of 60 atoms whose images lie 9.7 Å apart. There, at one mean-value k-point, away from Γ, VASP relaxed 18 defect structures with PBEsol, and then, with r²SCAN, the best at each charge that the defect held. A relaxation stops, often at its first step in the second functional, once it is predicted to gain under 4 meV more in the first or 8 meV in the second, and that gain is counted. One that runs out of steps may have up to 50 meV left. The size correction (after Kumagai and Oba) uses a static permittivity of 12.9 to 15.8 by axis.", "An electron that might trap itself beside it wasn't sought.", "The remaining notes are on the crystal's structure and ground state.", "The gap in r²SCAN is typically 20 to 30% too narrow, by our tests."], "caution": "Some of these results are doubtful; see the notes after them.", "structure": {"cell": {"a": 9.694, "b": 5.596, "c": 5.63, "beta": 125.43}, "sites": [["Sr", "4i", 0.2499, 0, 0.7481], ["Mg", "2a", 0, 0, 0], ["Te", "2d", 0, 0.5, 0.5], ["O", "4i", 0.2594, 0, 0.2133], ["O", "8j", 0.024, 0.2584, 0.2842]], "relaxed_in": "r²SCAN", "starting_structure": "a calculated one from the Materials Project"}, "values": {"stable_charges": null, "transition_levels": null}, "ground_state": {"method": "r²SCAN", "program": "our DFT code", "energy_above_hull_meV_per_atom": 0, "magnetic_order": "none"}, "notes_on_the_results": {"notes": ["VASP then ran HSE06 on five of the defect's structures and on the perfect cell, with the atoms held. Those are the states that were stable in r²SCAN or might become so, and the hybrid hasn't tested any other charge. The valence-band top is the perfect cell's highest level, moved by r²SCAN's step from its k-point to the true top, and the gap of 4.6 eV is HSE06's by our DFT code. These values leave out spin–orbit coupling, which hardly changes the ground state's gap.", "Its levels in HSE06 aren't settled, since the study in r²SCAN, with self-interaction taken out, traps a hole on it, and the hybrid binds it less than that study does, and by under 0.6 eV if at all, on a structure from that study.", "Counting from the valence-band top, the study from r²SCAN's energies, in the same gap, has (+1/0) at 0.76 eV; (0/−2) at 4.44 eV. That study's energy at a charge of +1 isn't plain r²SCAN's, whose self-interaction tends to spread a carrier. The trapped hole's energy is taken from its orbital, as calculated in the same structure without that carrier.", "These further numbers aren't settled. By HSE06's own states, at +2, +1, 0, −1 and −2, the metastable (+1/0) lies 0.24 eV above the valence-band top, (+2/0) lies 0.34 eV above the valence-band top and (0/−2) lies 0.26 eV below the conduction-band bottom."]}, "run_times": {"this_property": ["Our DFT code, r²SCAN single point (10 atoms, 4×4×4 k-mesh): 4 s on 4 vCPUs (Intel Xeon 6975P-C).", "Our DFT code, HSE06 single point with band energies (10 atoms, 48 k-points, bands at 2 k-points): 35 s on 16 vCPUs (AMD EPYC).", "Our DFT code, r²SCAN single point with band energies (10 atoms, 162 k-points, bands at 4 k-points): 7 s on 4 vCPUs (AMD EPYC).", "Our DFT code, r²SCAN DFPT Γ-point phonons, permittivity and Born charges with their ground state (10 atoms, 4×4×4 k-mesh, further k-points of its own for the field's response): 88 s on 4 vCPUs (Intel Xeon Platinum 8488C).", "pydefect, finite-size charge corrections, 30 runs: 2 to 3 s each on 4 vCPUs, summing to 70 s.", "Its runs, timed or not, include those on the perfect crystal, and the semilocal search for the defect's structures."]}}